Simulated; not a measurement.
{"formula": "La2CuTiO6", "space_group": "P2_1/c", "property": "relaxed structure and formation energy", "method": {"name": "r²SCAN", "program": "dft", "known_error": "On oxides and halides in our tests, it missed measured formation enthalpies by 0.07 eV per atom and volumes by 1% on average. Its competing phases and elements may have used any of our builds. Put on one zero, their energies agreed within 0.13 meV per atom in nine of ten, but about one magnetic run in fifty ended in another state."}, "notes": ["A learned potential took the relaxation's first steps, and DFT finished it. No distortion of lower symmetry was looked for, except any that an order of spins or orbitals brings, so the crystal may be unstable against one.", "The hull is built from a list of measured and predicted phases of these elements, in the same method. Most of those were relaxed by a learned potential and then loosely by DFT, which in a few left the potential's cell as it was.", "In our tests the cohesive energies of 22 transition metals missed by 0.4 eV per atom on average, and a compound carries its elements' errors in proportion.", "A label such as O1 counts that element's sites, in the structure's order.", "Our list of phases has no other structure of this formula, so none was compared.", "The relaxed crystal is itself among the listed phases, one from the Materials Project.", "Its gap is called direct or indirect in the zone of the magnetic cell, which is twice as large as the crystal's primitive cell and folds its bands.", "r²SCAN can choose the wrong magnetic order, or give one to a crystal that really has none."], "caution": "Some of these results are doubtful; see the notes after them.", "values": {"formation_energy_eV_per_atom": -3.068, "energy_above_hull_meV_per_atom": 29, "cohesive_energy_eV_per_atom": 6.42, "band_gap_eV": 0.53, "gap_is_direct": false, "least_direct_gap_eV": 0.86, "density_g_per_cm3": 6.54, "volume_Å3_per_atom": 12.32, "magnetic_order": "antiferromagnetic", "kind_of_order_is_decided_in_this_method": true, "net_moment_μB_per_formula_unit": 0.0, "dimensions_of_bonding": 3, "is_polar": false, "nearest_neighbours_Å": {"Ti–O": 1.94, "Cu–O": 1.95, "La–O": 2.41}, "neighbours": {"La": "8 O at 2.41 to 2.70 Å [2 more O at 3.23 to 3.29 Å]", "Cu": "6 O (2 at 1.95, 2 at 2.16 and 2 at 2.18 Å) [CuO₆ octahedron, uneven bonds]", "Ti": "6 O (2 at 1.94, 2 at 1.97 and 2 at 1.98 Å) [TiO₆ octahedron]", "O1": "1 Cu at 1.95 Å, 1 Ti at 1.98 Å (Cu–O–Ti 153°) and 2 La at 2.44 and 2.53 Å", "O2": "1 Ti at 1.94 Å, 1 Cu at 2.18 Å and 3 La (1 at 2.41, 1 at 2.68 and 1 at 2.70 Å)", "O3": "1 Ti at 1.97 Å, 1 Cu at 2.16 Å (Ti–O–Cu 153°) and 3 La (1 at 2.44, 1 at 2.67 and 1 at 2.69 Å)"}, "shortest_distances_of_other_pairs_Å": {"La–Cu": 3.23, "La–Ti": 3.23, "Cu–Ti": 3.82, "La–La": 3.85}, "lowest_mixture_of_other_formulas": [{"formula": "La2TiO5", "space_group": "Pnma", "share_of_atoms": 0.8, "formation_energy_eV_per_atom": -3.678, "structure_is_from": "the Materials Project"}, {"formula": "CuO", "space_group": "C2/c", "share_of_atoms": 0.2, "formation_energy_eV_per_atom": -0.771, "structure_is_from": "the Materials Project"}], "energy_above_that_mixture_meV_per_atom": 29}, "structure": {"cell": {"a": 5.614, "b": 5.741, "c": 9.453, "beta": 126.06}, "sites": [["La", "4e", 0.257, 0.0464, 0.7497], ["Cu", "2a", 0, 0, 0], ["Ti", "2d", 0.5, 0, 0.5], ["O", "4e", 0.1703, 0.0212, 0.2482], ["O", "4e", 0.262, 0.6917, 0.0413], ["O", "4e", 0.3492, 0.2199, 0.0423]], "relaxed_in": "r²SCAN", "before_relaxation": {"source": "a calculated one from the Materials Project", "space_group": "P2_1/c", "cell": {"a": 5.617, "b": 5.746, "c": 9.593, "beta": 125.52}, "sites": [["La", "4e", 0.2606, 0.0471, 0.749], ["Cu", "2a", 0, 0, 0], ["Ti", "2d", 0.5, 0, 0.5], ["O", "4e", 0.1662, 0.0249, 0.2542], ["O", "4e", 0.2699, 0.7005, 0.0466], ["O", "4e", 0.3488, 0.2223, 0.0491]]}}, "notes_on_the_results": {"notes": ["In a separate calculation of its elastic constants at 0 K, a strain lowered the structure's energy, so it came out mechanically unstable. These values are for it undistorted.", "Through its 8 O, La shares faces with 1 Cu and 1 Ti, edges with 4 La, 2 Cu and 2 Ti, and corners with 6 La, 1 Cu and 1 Ti. Through its 6 O, Cu shares faces with 2 La, edges with 4 La, and corners with 2 La and 6 Ti. Through its 6 O, Ti shares faces with 2 La, edges with 4 La, and corners with 2 La and 6 Cu.", "The formation energy is relative to double hcp La, fcc Cu, ω-Ti (lower in r²SCAN than its usual form) and O₂ molecules.", "In rougher runs, whose k-points may differ, another magnetic order lies only 0.2 meV per Cu above the one that is given, and has a gap in r²SCAN that is about 0.3 eV wider.", "Without a U, the gap in r²SCAN of a compound with moments on an open d shell can be several times too narrow."]}, "run_times": {"relaxation_and_ground_state": ["The learned potential PET-MAD, first guess at the structure, which DFT may not use (20 atoms): 14 s on 4 vCPUs (AMD EPYC).", "r²SCAN single point, 2 runs (20 atoms): 13 s (72 k-points, light settings) and 22 s (36 k-points, spin-polarised) on 4 vCPUs (AMD EPYC).", "r²SCAN single point, 17 runs (spin-polarised): from 10 s (20 atoms, 72 k-points, light settings) to 58 s (40 atoms, 80 k-points) on 16 vCPUs (AMD EPYC), summing to 7.0 min.", "r²SCAN relaxation (20 atoms, 72 k-points, spin-polarised, 7 steps): 26 s on 16 vCPUs (Intel Xeon).", "r²SCAN single point with band energies, 4 runs (40 atoms, 80 k-points, spin-polarised): from 85 s (bands at 34 k-points) to 2.9 min (bands at 108 k-points) on 16 vCPUs (AMD EPYC), summing to 7.5 min.", "Together these used 4.0 vCPU-hours."]}}